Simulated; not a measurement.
{"formula": "TiMoAs4", "space_group": "Cm", "property": "relaxed structure and formation energy", "method": {"name": "r²SCAN", "program": "dft", "known_error": "On compounds other than oxides and halides in our tests, it missed measured formation enthalpies by 0.06 eV per atom and volumes by 1.6% on average. Its competing phases and elements may have used any of our builds. Put on one zero, their energies agreed within 0.13 meV per atom in nine of ten, but about one magnetic run in fifty ended in another state."}, "notes": ["A learned potential took the relaxation's first steps, and DFT finished it. No distortion of lower symmetry was looked for, except any that an order of spins or orbitals brings, so the crystal may be unstable against one.", "The hull is built from a list of measured and predicted phases of these elements, in the same method. Most of those were relaxed by a learned potential and then loosely by DFT, which in a few left the potential's cell as it was.", "In our tests the cohesive energies of 22 transition metals missed by 0.4 eV per atom on average, and a compound carries its elements' errors in proportion.", "A label such as As1 counts that element's sites, in the structure's order.", "The formation energy is relative to ω-Ti (lower in r²SCAN than its usual form), bcc Mo and black As (not its usual form).", "Our list of phases has no other structure of this formula, so none was compared."], "caution": "Some of these results are doubtful; see the notes after them.", "values": {"formation_energy_eV_per_atom": -0.504, "energy_above_hull_meV_per_atom": 0, "cohesive_energy_eV_per_atom": 4.14, "band_gap_eV": 0.0, "states_at_fermi_level_per_eV_per_atom": 0.06, "unenhanced_sommerfeld_coefficient_mJ_per_K2_per_mol_of_atoms": 0.13, "density_g_per_cm3": 7.11, "volume_Å3_per_atom": 17.26, "magnetic_order": "none", "dimensions_of_bonding": 3, "is_polar": true, "nearest_neighbours_Å": {"As–As": 2.45, "Mo–As": 2.6, "Ti–As": 2.63}, "neighbours": {"Ti": "8 As at 2.63 to 2.71 Å, 1 Mo at 2.98 Å and 2 Ti at 3.34 Å", "Mo": "8 As at 2.60 to 2.71 Å, 1 Ti at 2.98 Å and 2 Mo at 3.34 Å", "As1": "3 As (1 at 2.45 and 2 at 2.79 Å), 2 Mo at 2.60 Å and 1 Ti at 2.64 Å", "As2": "3 As (1 at 2.45 and 2 at 2.79 Å), 1 Mo at 2.62 Å and 2 Ti at 2.63 Å", "As3": "3 Mo (2 at 2.66 and 1 at 2.71 Å), 2 Ti at 2.69 Å and 3 As (1 at 2.91 and 2 at 2.97 Å)", "As4": "2 Mo at 2.66 Å, 3 Ti (2 at 2.68 and 1 at 2.71 Å) and 3 As (1 at 2.91 and 2 at 2.97 Å)"}, "lowest_mixture_of_other_formulas": [{"formula": "MoAs2", "space_group": "C2/m", "share_of_atoms": 0.5, "formation_energy_eV_per_atom": -0.267, "structure_is_from": "the Materials Project"}, {"formula": "TiAs", "space_group": "P6_3/mmc", "share_of_atoms": 0.333, "formation_energy_eV_per_atom": -1.06, "structure_is_from": "the Materials Project"}, {"formula": "As", "share_of_atoms": 0.167}], "energy_above_that_mixture_meV_per_atom": -17}, "structure": {"cell": {"a": 9.226, "b": 3.344, "c": 7.707, "beta": 119.42}, "sites": [["Ti", "2a", 0, 0, 0], ["Mo", "2a", 0.3122, 0, 0.3929], ["As", "2a", 0.0104, 0, 0.6632], ["As", "2a", 0.2973, 0, 0.7232], ["As", "2a", 0.5604, 0, 0.3009], ["As", "2a", 0.7559, 0, 0.0983]], "relaxed_in": "r²SCAN", "before_relaxation": {"source": "a calculated one from the Open Quantum Materials Database", "space_group": "Cm", "cell": {"a": 9.285, "b": 3.341, "c": 7.718, "beta": 119.42}, "sites": [["Ti", "2a", 0, 0, 0], ["Mo", "2a", 0.3112, 0, 0.3908], ["As", "2a", 0.0096, 0, 0.662], ["As", "2a", 0.2983, 0, 0.7232], ["As", "2a", 0.5596, 0, 0.3018], ["As", "2a", 0.754, 0, 0.0928]]}}, "notes_on_the_results": {"notes": ["The states at the Fermi level are averaged over about 0.1 eV. Its bands overlap so little that this average may be what gives it most of them, so they and the Sommerfeld coefficient are only rough.", "Through its 8 As, Ti shares faces with 2 Ti and 1 Mo, edges with 6 Mo, and corners with 4 Ti. Through its 8 As, Mo shares faces with 1 Ti and 2 Mo, edges with 6 Ti, and corners with 4 Mo.", "The relaxed crystal is itself among the listed phases, one from OQMD.", "No lower state came from starting with parallel spins.", "It has no gap, as the valence and conduction bands overlap, by at least 0.06 eV.", "Its bands, in r²SCAN, touch or overlap only slightly, and that functional can close a real gap."]}, "run_times": {"relaxation_and_ground_state": ["The learned potential PET-MAD, first guess at the structure, which DFT may not use (6 atoms): 12 s on 4 vCPUs (AMD EPYC).", "r²SCAN single point, 5 runs (6 atoms): from 11 s (300 k-points, light settings) to 32 s (810 k-points) on 4 vCPUs (AMD EPYC), summing to 94 s.", "r²SCAN relaxation (6 atoms, 400 k-points, 7 steps): 14 s on 16 vCPUs (AMD EPYC).", "r²SCAN single point with band energies, 2 runs (6 atoms, 240 k-points): 12 s (bands at 317 k-points) and 29 s (bands at 2,054 k-points) on 16 vCPUs (AMD EPYC).", "r²SCAN single point with band energies, 2 runs (6 atoms, 240 k-points): 12 s (bands at 15 k-points) and 17 s (bands at 74 k-points) on 4 vCPUs (AMD EPYC).", "Together these used 24 vCPU-minutes."]}}